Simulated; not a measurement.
{"formula": "Li2VO(SO4)2", "space_group": "I4cm", "property": "electronic permittivity and Born charges", "method": {"name": "HSE06 perturbation theory, with the ions held, on the structure from r²SCAN+U (U = 1 eV on V), in its magnetic order", "program": "dft", "known_error": "In our tests of HSE06 on 15 magnetic insulators, beside four in which it gave no value or didn't finish, the electronic permittivity was typically 6% from the measured one, and no crystal's mean error was much over 10%, except in two compounds of Eu, whose values were 20 and 51% too high."}, "notes": ["The indices and the reflectance, at normal incidence, hold well below the gap and above the vibrations, and the polarisability is by Clausius and Mossotti's relation. A single permittivity is a mean over directions, and the single index and the reflectance follow from the mean electronic permittivity. The principal indices are listed lowest first, and the birefringence is their spread.", "Tensors have x along a and y in the plane of a and b, and a Born tensor is that of the atom at its site's listed position, with a row for each direction of the field. An element's sites are numbered in the structure's order.", "The structure's stability wasn't tested in HSE06.", "The remaining notes are on the crystal's structure and ground state.", "r²SCAN+U can choose the wrong magnetic order, or give one to a crystal that really has none.", "A U can give moments to a compound with one d electron that really has none, as it does the metal SrVO₃, and VO₂, whose ions really pair."], "structure": {"cell": {"a": 8.809, "c": 8.732}, "sites": [["Li", "8c", 0.1116, 0.6116, 0], ["V", "4a", 0, 0, 0.1669], ["S", "8c", 0.1953, 0.6953, 0.6426], ["O", "4a", 0, 0, 0.3476], ["O", "8c", 0.1104, 0.6104, 0.5274], ["O", "8c", 0.1552, 0.6552, 0.7969], ["O", "16d", 0.1366, 0.1755, 0.6142]], "relaxed_in": "r²SCAN+U (U = 1 eV on V)", "starting_structure": "a calculated one from the Materials Cloud three-dimensional crystals database, as copied in the data set Massive Atomic Diversity"}, "values": {"electronic_permittivity": 2.53, "refractive_index": 1.59, "principal_refractive_indices": [1.566, 1.604, 1.604], "birefringence": 0.038, "reflectance_below_the_gap": 0.052, "electronic_polarisability_Å3_per_formula_unit": 13.7, "electronic_permittivity_tensor": [[2.57, 0, 0], [0, 2.57, 0], [0, 0, 2.45]], "born_charges_e": [{"site": "Li", "mean": 1.16, "tensor": [[1.16, 0.02, 0], [0.02, 1.16, 0], [-0.08, -0.08, 1.18]]}, {"site": "V", "mean": 3.49, "tensor": [[3.64, -0.47, 0], [0.47, 3.64, 0], [0, 0, 3.19]]}, {"site": "S", "mean": 3.76, "tensor": [[4.03, -0.64, 0.07], [-0.64, 4.03, 0.07], [0.11, 0.11, 3.23]]}, {"site": "O1", "mean": -1.13, "tensor": [[-0.62, 0.01, 0], [-0.01, -0.62, 0], [0, 0, -2.17]]}, {"site": "O2", "mean": -1.41, "tensor": [[-1.46, -0.23, -0.43], [-0.23, -1.46, -0.43], [-0.41, -0.41, -1.31]]}, {"site": "O3", "mean": -1.3, "tensor": [[-0.99, 0.03, 0.26], [0.03, -0.99, 0.26], [0.25, 0.25, -1.93]]}, {"site": "O4", "mean": -1.7, "tensor": [[-2.74, -0.81, -0.04], [-0.96, -1.51, 0.11], [0, 0.14, -0.84]]}]}, "ground_state": {"method": "r²SCAN+U", "program": "dft", "energy_above_hull_meV_per_atom": 1, "magnetic_order": "antiferromagnetic"}, "run_times": {"this_property": ["HSE06 single point (28 atoms, 2×2×2 k-mesh, spin-polarised): 81 s on 16 vCPUs (AMD EPYC).", "HSE06 DFPT permittivity and Born charges with their ground state (28 atoms, 2×2×2 k-mesh, further k-points of its own for the field's response, spin-polarised): 4.2 min on 16 vCPUs (AMD EPYC).", "Together these used 89 vCPU-minutes."]}}